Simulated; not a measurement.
{"material": "amorphous SiO₂/largely crystalline HfO₂ with an oxide layer of Dy, at 10.9×10¹⁴ cations/cm²", "family": "thinner and thicker dipole layers between amorphous silica and largely crystalline hafnia", "design": {"dopant": "Dy", "codopant": null, "share": 50, "cations": 12}, "added_cations_1e14_per_cm2": {"Dy": 10.88}, "method": "Learned potentials made this structure. NEP89 quenched the two films, and PET-MAD relaxed them, and then, with every mass set to 25 u, melted the middle of the stack at 5000 K, held it at 3200 K for 4.5 ps, cooled it to 1400 K in 9 ps and then to 100 K, and relaxed it. r²SCAN in our DFT code at 500 eV (PAW, Γ point, dipole correction) then relaxed it for up to 12 steps, towards 0.12 eV/Å. Atoms tagged 0 stayed where the potentials put them, and those tagged 2 moved as one body. The undoped stacks' and crystalline oxides' values were calculated beforehand in our DFT code, with the same PAW files. A threshold shift is the vacuum step of a blank, which is the same stack with a layer of HfO₂, less this stack's. The learned potential is poor for open 4f shells, so it melted Y in place of Dy, and only the DFT relaxation tells the two apart. There Dy is trivalent, with its 4f electrons held in the core, so their levels are left out of the gap. The blank's layer has as many cations as this one. What HSE06 adds to the blank is taken from a blank with eight. No cell was tested for whether bonds still join the silica to the hafnia.", "check_against_measurements": "At this dose the method failed its check. With La, Al and Y, mean shifts from the blank were 0.37 V off, where predicting no shift gives 0.29, though the three came out in the measured order. From the stack with no layer, which wasn't the check's zero, they were 0.20 V off. The measured values were interpolated or scaled from other doses, and the other elements and quantities are unchecked at this one. Measured with Dy alone, in other stacks: about −0.25 V from a 1 nm cap, of which an unknown share reached the interface (Van Elshocht et al., Journal of Vacuum Science and Technology B 27, 209, 2009).", "limits": "There is no silicon channel, gate metal or fixed charge, and the layer was put at the interface by hand. The potentials have no explicit long-range electrostatics. PET-MAD's energies favour large dipoles more than r²SCAN's do, so it probably exaggerates differences between layers. The slab's free faces can set its gap. The melt's height is fixed by an assumed volume for each oxide, which the added thickness mostly repeats.", "note": "This is one small glass. Its step scatters from glass to glass by 0.6 to 1.2 V, depending on the layer, so only the mean of many is a prediction. A state's shares are as our DFT code divides it among the atoms, and another division would give other shares.", "caution": "Some of these results are doubtful; see the notes after them.", "zero_of_the_shifts": "The blank only adds HfO₂ to HfO₂, which should shift nothing, yet its vacuum step lies 0.41 ± 0.05 V from that of the stack with no layer, for an unknown cause. So the zero of these shifts is unsure by about that much, and those from the blank were mostly more negative than the measured ones.", "threshold_shift_of_all_cells_V": {"mean": -0.648, "standard_error": 0.07, "cells": 127, "mean_from_the_stack_with_no_layer": -0.243}, "r2SCAN": {"vacuum_step_hafnia_less_silica_eV": -1.262, "slab_gap_eV": 4.592, "highest_filled_state_shares": {"O": 0.95, "Si": 0.0, "Hf": 0.04, "Dy": 0.0}, "lowest_empty_state_shares": {"O": 0.41, "Si": 0.0, "Hf": 0.58, "Dy": 0.01}, "threshold_shift_V": -0.091, "largest_force_left_eV_per_angstrom": 0.284, "dopants": {"Dy": {"effective_coordination_number": 5.62, "oxygen_bond_angstrom": 2.275, "share_of_its_oxygens_on_Si": 0.61, "share_of_its_oxygens_on_Hf": 0.44}}, "Si_O_Si_bridges": 36, "oxygens_on_one_Si": 24, "O_O_bonds": 0}, "structure_from_the_learned_potentials": {"cell_angstrom": [10.5, 10.5, 31.0], "elements": "O O O O Si Si O Si Si Si Si O O Si O O O O Si O O O Si O O O Si Si O Si Si Si Si O O O O Si O O O Si O Si O O O O Si O O O O O O Si Si O Si O O O O O Si O O O O Si O O Hf O O O O O O O O O O O O O O Hf O Hf O Hf O O Hf O O O O O Hf Hf O Hf O O O O O Hf O Hf Hf Hf O Hf O Hf O Hf O O O O O O Hf Hf Hf O Hf O O O Hf Hf Hf O O O O Hf Hf O O O O Dy Dy Dy O O O O Dy O Dy O O Dy O Dy O Dy O O O Dy Dy O O Dy Dy O", "tags": "111001101011111101001001001001000101011101111011100000110100111010100101112111121122211222112212121121212222222112221212121211122212112121121112111111111111111111111111111111", "positions_angstrom": [[9.08, 7.473, 11.395], [6.006, 0.654, 19.827], [0.456, 8.91, 14.663], [1.158, 9.436, 7.523], [10.282, 9.322, 8.33], [8.675, 5.759, 16.654], [5.487, 0.558, 16.672], [3.871, 9.848, 6.838], [7.773, 6.696, 11.959], [7.702, 5.45, 6.789], [3.824, 0.176, 9.755], [4.38, 7.072, 11.216], [1.613, 4.957, 11.64], [3.67, 4.528, 18.023], [5.071, 8.674, 15.675], [3.733, 5.172, 13.33], [6.388, 6.367, 6.59], [0.912, 1.472, 12.443], [8.786, 3.986, 9.182], [4.925, 8.612, 6.668], [10.229, 4.568, 9.669], [4.45, 1.598, 9.159], [5.206, 7.167, 7.35], [8.27, 5.251, 12.613], [5.641, 7.363, 8.916], [8.546, 9.056, 5.75], [2.101, 5.222, 13.202], [4.771, 2.083, 7.646], [7.656, 3.997, 6.054], [1.291, 4.392, 10.125], [1.164, 9.407, 5.912], [3.706, 4.853, 8.246], [9.131, 0.048, 6.152], [4.791, 4.969, 9.476], [3.899, 6.18, 7.31], [7.926, 3.572, 10.508], [9.299, 10.493, 7.782], [7.546, 3.892, 12.071], [8.298, 0.139, 15.059], [1.555, 4.092, 14.269], [9.624, 7.906, 7.869], [1.492, 8.256, 13.553], [1.529, 6.628, 13.743], [5.026, 4.292, 13.813], [4.822, 10.265, 10.995], [0.422, 7.996, 5.503], [2.328, 0.353, 10.376], [6.802, 6.158, 10.804], [5.329, 6.371, 10.154], [3.931, 3.467, 7.414], [6.352, 2.299, 7.514], [4.395, 0.877, 6.602], [0.125, 0.099, 5.446], [2.744, 9.601, 5.653], [5.902, 3.997, 12.367], [1.957, 1.666, 11.222], [9.46, 7.758, 6.233], [0.886, 8.492, 12.063], [7.792, 2.586, 6.86], [8.871, 6.288, 6.013], [5.88, 4.875, 15.008], [5.328, 0.041, 13.866], [4.574, 2.758, 14.17], [8.246, 1.367, 5.87], [4.814, 10.244, 15.398], [8.867, 2.793, 8.071], [8.279, 7.2, 15.956], [2.251, 5.004, 8.944], [7.91, 5.144, 8.394], [9.964, 8.856, 11.412], [3.472, 9.816, 8.425], [10.267, 9.411, 9.932], [3.661, 1.057, 17.732], [3.178, 7.657, 19.907], [1.457, 9.457, 25.551], [6.003, 4.17, 19.807], [8.484, 4.202, 19.987], [5.73, 2.451, 21.618], [5.927, 7.596, 19.742], [6.7, 5.958, 25.554], [5.669, 9.394, 21.621], [0.707, 4.396, 19.842], [1.772, 7.706, 23.734], [9.515, 9.462, 25.502], [9.511, 5.966, 25.509], [8.489, 7.644, 19.996], [0.37, 2.46, 21.633], [5.552, 0.709, 25.123], [4.302, 4.216, 23.541], [8.144, 5.962, 24.032], [0.741, 0.592, 19.861], [4.553, 7.661, 21.381], [4.302, 0.709, 23.536], [7.027, 4.211, 23.738], [7.197, 5.843, 20.226], [7.026, 0.71, 23.738], [3.139, 5.907, 21.848], [4.258, 5.969, 25.499], [8.4, 5.942, 21.902], [0.464, 6.057, 21.711], [5.556, 4.21, 25.126], [4.616, 0.728, 21.415], [7.026, 7.71, 23.741], [4.602, 4.164, 21.41], [1.775, 0.709, 23.734], [9.554, 0.71, 23.548], [9.514, 2.46, 25.503], [6.701, 9.46, 25.554], [1.772, 4.213, 23.729], [2.89, 9.458, 24.018], [4.259, 9.461, 25.491], [9.853, 0.675, 21.398], [1.971, 9.482, 20.031], [0.309, 0.708, 25.129], [9.553, 4.213, 23.549], [5.551, 7.71, 25.127], [4.364, 3.068, 17.66], [0.31, 4.209, 25.13], [7.315, 9.059, 18.108], [0.307, 7.707, 25.132], [0.654, 7.75, 19.654], [1.456, 5.955, 25.552], [8.408, 9.436, 21.88], [1.456, 2.462, 25.545], [5.696, 5.924, 21.644], [3.415, 0.845, 19.759], [7.232, 2.428, 20.126], [2.892, 5.96, 24.021], [8.142, 9.46, 24.03], [4.259, 2.461, 25.49], [9.842, 4.21, 21.442], [6.7, 2.46, 25.55], [3.278, 0.434, 15.587], [7.03, 7.704, 12.999], [8.144, 2.46, 24.029], [9.839, 7.755, 21.512], [2.891, 2.462, 24.016], [3.214, 2.538, 21.814], [7.425, 2.419, 18.048], [9.554, 7.707, 23.548], [10.175, 5.971, 17.22], [1.84, 6.043, 20.24], [7.137, 9.437, 20.204], [4.301, 7.709, 23.538], [1.896, 2.007, 17.525], [2.511, 9.804, 17.973], [4.808, 5.608, 17.643], [9.478, 1.283, 13.574], [7.842, 0.476, 17.238], [1.063, 10.449, 16.396], [2.274, 4.85, 17.338], [3.315, 2.084, 12.031], [0.481, 9.395, 21.63], [7.818, 2.47, 12.808], [5.43, 1.619, 12.383], [8.404, 2.401, 21.854], [9.505, 7.972, 18.095], [3.345, 4.486, 19.673], [1.505, 2.789, 10.164], [4.821, 8.559, 12.641], [0.442, 1.779, 15.217], [1.806, 2.493, 20.029], [7.507, 5.872, 17.888], [8.62, 8.685, 14.36], [3.162, 9.541, 21.754], [8.492, 0.594, 19.864], [2.955, 8.881, 13.6], [6.386, 3.992, 17.004], [0.616, 3.892, 16.423], [8.647, 4.285, 16.038], [9.816, 9.903, 17.374], [5.865, 7.534, 17.393], [2.432, 2.043, 14.103], [9.187, 9.868, 12.425]]}, "structure_after_r2SCAN": {"cell_angstrom": [10.5, 10.5, 31.0], "elements": "O O O O Si Si O Si Si Si Si O O Si O O O O Si O O O Si O O O Si Si O Si Si Si Si O O O O Si O O O Si O Si O O O O Si O O O O O O Si Si O Si O O O O O Si O O O O Si O O Hf O O O O O O O O O O O O O O Hf O Hf O Hf O O Hf O O O O O Hf Hf O Hf O O O O O Hf O Hf Hf Hf O Hf O Hf O Hf O O O O O O Hf Hf Hf O Hf O O O Hf Hf Hf O O O O Hf Hf O O O O Dy Dy Dy O O O O Dy O Dy O O Dy O Dy O Dy O O O Dy Dy O O Dy Dy O", "tags": "111001101011111101001001001001000101011101111011100000110100111010100101112111121122211222112212121121212222222112221212121211122212112121121112111111111111111111111111111111", "positions_angstrom": [[9.188, 7.345, 11.258], [5.625, 0.013, 19.14], [0.604, 8.823, 14.419], [1.158, 9.436, 7.523], [10.282, 9.322, 8.33], [8.463, 5.147, 16.09], [5.373, 0.014, 16.371], [3.871, 9.848, 6.838], [7.883, 6.614, 11.868], [7.702, 5.45, 6.789], [3.868, 0.159, 9.739], [4.438, 6.914, 11.206], [1.521, 4.864, 11.637], [3.557, 3.953, 17.66], [5.075, 8.315, 15.013], [3.648, 5.012, 13.216], [6.388, 6.367, 6.59], [0.973, 1.447, 12.441], [8.786, 3.986, 9.182], [4.925, 8.612, 6.668], [10.237, 4.519, 9.658], [4.45, 1.598, 9.159], [5.206, 7.167, 7.35], [8.326, 5.157, 12.546], [5.641, 7.363, 8.916], [8.546, 9.056, 5.75], [2.02, 5.068, 13.193], [4.771, 2.083, 7.646], [7.656, 3.997, 6.054], [1.295, 4.344, 10.104], [1.164, 9.407, 5.912], [3.706, 4.853, 8.246], [9.131, 0.048, 6.152], [4.849, 4.915, 9.418], [3.899, 6.18, 7.31], [7.906, 3.523, 10.458], [9.299, 10.493, 7.782], [7.542, 3.835, 12.011], [8.145, 0.007, 14.741], [1.523, 3.915, 14.256], [9.624, 7.906, 7.869], [1.622, 8.107, 13.355], [1.54, 6.51, 13.718], [5.026, 4.338, 13.672], [4.936, 10.231, 10.896], [0.422, 7.996, 5.503], [2.412, 0.327, 10.436], [6.882, 6.101, 10.727], [5.394, 6.296, 10.112], [3.931, 3.467, 7.414], [6.352, 2.299, 7.514], [4.395, 0.877, 6.602], [0.125, 0.099, 5.446], [2.744, 9.601, 5.653], [5.9, 4.009, 12.27], [2.022, 1.661, 11.237], [9.46, 7.758, 6.233], [1.008, 8.269, 11.862], [7.792, 2.586, 6.86], [8.871, 6.288, 6.013], [5.84, 5.164, 14.775], [5.189, 0.028, 13.652], [4.797, 2.813, 14.275], [8.246, 1.367, 5.87], [4.652, 9.881, 15.041], [8.867, 2.793, 8.071], [8.184, 6.67, 15.509], [2.251, 5.004, 8.944], [7.91, 5.144, 8.394], [10.067, 8.726, 11.339], [3.472, 9.816, 8.425], [10.298, 9.426, 9.915], [3.668, 0.443, 17.517], [2.916, 6.987, 19.379], [1.209, 8.776, 25.016], [5.753, 3.518, 19.341], [8.227, 3.548, 19.466], [5.495, 1.748, 21.096], [5.693, 6.937, 19.264], [6.451, 5.278, 25.019], [5.423, 8.752, 21.078], [0.43, 3.667, 19.196], [1.523, 7.025, 23.2], [9.266, 8.781, 24.967], [9.263, 5.285, 24.974], [8.235, 6.996, 19.477], [0.074, 1.761, 21.108], [5.304, 0.028, 24.588], [4.053, 3.535, 23.006], [7.896, 5.281, 23.497], [0.416, -0.123, 19.228], [4.293, 6.98, 20.852], [4.053, 0.028, 23.001], [6.779, 3.53, 23.204], [6.916, 5.21, 19.69], [6.778, 0.029, 23.203], [2.88, 5.242, 21.294], [4.009, 5.288, 24.964], [8.161, 5.283, 21.359], [0.221, 5.351, 21.076], [5.307, 3.529, 24.591], [4.392, 0.049, 20.948], [6.777, 7.03, 23.206], [4.38, 3.497, 20.946], [1.526, 0.028, 23.199], [9.306, 0.029, 23.013], [9.265, 1.779, 24.968], [6.452, 8.78, 25.019], [1.524, 3.532, 23.194], [2.641, 8.777, 23.483], [4.01, 8.78, 24.956], [9.553, -0.017, 20.832], [1.744, 8.799, 19.558], [0.061, 0.027, 24.594], [9.305, 3.532, 23.014], [5.303, 7.029, 24.592], [4.171, 2.503, 17.166], [0.062, 3.528, 24.595], [7.08, 8.366, 17.548], [0.059, 7.026, 24.598], [0.408, 7.099, 19.111], [1.208, 5.274, 25.018], [8.149, 8.776, 21.316], [1.208, 1.781, 25.01], [5.458, 5.267, 21.155], [3.079, 0.139, 19.447], [6.965, 1.814, 19.595], [2.644, 5.279, 23.486], [7.894, 8.78, 23.495], [4.011, 1.78, 24.955], [9.589, 3.542, 20.888], [6.452, 1.779, 25.015], [3.158, 0.074, 15.38], [7.185, 7.647, 12.892], [7.896, 1.779, 23.494], [9.603, 7.07, 20.974], [2.643, 1.781, 23.481], [2.979, 1.878, 21.353], [7.204, 1.896, 17.548], [9.306, 7.026, 23.013], [9.934, 5.341, 16.766], [1.614, 5.349, 19.598], [6.84, 8.723, 19.626], [4.053, 7.028, 23.003], [1.842, 1.508, 17.34], [2.44, 9.22, 17.563], [4.709, 4.979, 17.231], [9.445, 1.195, 13.457], [7.609, -0.095, 16.88], [0.917, 10.139, 16.272], [2.132, 4.552, 17.199], [3.368, 2.105, 12.077], [0.227, 8.742, 21.105], [7.733, 2.371, 12.688], [5.489, 1.577, 12.259], [8.135, 1.706, 21.303], [9.242, 7.324, 17.583], [3.154, 3.742, 19.265], [1.58, 2.749, 10.134], [5.015, 8.466, 12.498], [0.405, 1.52, 15.11], [1.57, 1.799, 19.595], [7.321, 5.207, 17.332], [8.821, 8.544, 14.315], [2.917, 8.804, 21.277], [8.173, -0.078, 19.273], [3.08, 8.721, 13.335], [6.156, 3.346, 16.362], [0.477, 3.411, 16.424], [8.403, 3.694, 15.439], [9.523, 9.163, 16.589], [5.795, 6.806, 16.5], [2.48, 1.914, 14.126], [9.335, 9.72, 12.388]]}, "notes_on_the_results": {"known_limit": "Where our DFT code holds a lanthanide's 4f shell in the core, it uses pslibrary's PAW files with an added f projector. That projector was set by agreement with VASP, so a repeat in VASP isn't wholly independent. "}, "run_times": ["melt and quench of 2 cells with the learned potential PET-MAD, 64 runs (174 atoms): 2,479 to 5,408 s each on 4 vCPUs (AMD EPYC, Intel Xeon).", "r²SCAN relaxation in our DFT code, 127 runs (174 atoms): 151 to 1,354 s each on 16 vCPUs (AMD EPYC, Intel Xeon).", "HSE06 single point in our DFT code, 4 runs (174 atoms): 646 to 1,273 s each on 16 vCPUs (AMD EPYC, Intel Xeon)."]}